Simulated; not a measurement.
{"formula": "C16H15NOS", "space_group": "Cc", "property": "spin–orbit splittings at the band edges", "method": {"name": "r²SCAN with spin–orbit coupling", "program": "dft", "known_error": "In our tests on 11 semiconductors with no atom heavier than tellurium, r²SCAN's split-off energies were typically 5% under the measured ones (in Carrier and Wei, arXiv:cond-mat/0403409), while its gaps are usually too narrow, and its spin splittings have had only one test against measurement (Sakano et al., arXiv:1205.3005)."}, "notes": ["The bands, and so the gap, were made self-consistent with spin–orbit coupling, with no atom moved.", "Coordinates of k are in the reciprocal axes of the conventional cell.", "The remaining notes are on the crystal's structure and ground state.", "In a crystal of molecules, the gap in r²SCAN+rVV10 was typically 35 to 45% narrower than by G₀W₀ in our tests."], "structure": {"cell": {"a": 11.72, "b": 13.995, "c": 7.632, "beta": 89.88}, "sites": [["C", "4a", 0, 0.0462, 0], ["C", "4a", 0.0369, 0.177, 0.7996], ["C", "4a", 0.0392, 0.3203, 0.4423], ["C", "4a", 0.0508, 0.2263, 0.3438], ["C", "4a", 0.0745, 0.4094, 0.7114], ["C", "4a", 0.0759, 0.1061, 0.9134], ["C", "4a", 0.1252, 0.2399, 0.7055], ["C", "4a", 0.1252, 0.3796, 0.8867], ["C", "4a", 0.1525, 0.173, 0.4081], ["C", "4a", 0.1906, 0.1796, 0.577], ["C", "4a", 0.2, 0.2943, 0.8379], ["C", "4a", 0.2891, 0.1236, 0.6095], ["C", "4a", 0.3239, 0.0746, 0.4638], ["C", "4a", 0.3435, 0.3752, 0.3562], ["C", "4a", 0.3833, 0.4445, 0.4714], ["C", "4a", 0.42, 0.3143, 0.2715], ["H", "4a", 0.032, -0.0077, 0.0895], ["H", "4a", 0.0541, 0.2424, 0.2041], ["H", "4a", 0.0578, 0.3586, 0.9782], ["H", "4a", 0.1291, 0.4606, 0.6428], ["H", "4a", 0.1666, 0.0965, 0.9334], ["H", "4a", 0.1732, 0.4377, 0.9461], ["H", "4a", 0.2247, 0.2499, 0.9491], ["H", "4a", 0.2774, 0.3183, 0.7703], ["H", "4a", 0.2527, 0.3678, 0.3325], ["H", "4a", 0.3348, 0.12, 0.7325], ["H", "4a", 0.3245, 0.4913, 0.54], ["H", "4a", 0.3942, 0.025, 0.4511], ["H", "4a", 0.3879, 0.2589, 0.1855], ["H", "4a", 0.4725, 0.3156, 0.8649], ["H", "4a", 0.4901, 0.0587, 0.2207], ["O", "4a", 0.0036, 0.3934, 0.3702], ["N", "4a", 0.0711, 0.32, 0.6113], ["S", "4a", 0.2371, 0.0976, 0.2877]], "relaxed_in": "r²SCAN+rVV10", "starting_structure": "a measured one from the Crystallography Open Database"}, "values": {"r²SCAN_gap_without_the_coupling_eV": 3.81, "r²SCAN_gap_with_the_coupling_eV": 3.81, "valence_top_at": "near k = (0.46, 0, 0.4)", "conduction_bottom_at": "Γ", "valence_spin_splitting_meV": 0, "conduction_spin_splitting_meV": 0, "conduction_spin_splitting_coefficient_α_eV_Å": "under 0.05"}, "ground_state": {"method": "r²SCAN+rVV10", "program": "dft", "energy_above_hull_meV_per_atom": 166, "magnetic_order": "none"}, "notes_on_the_results": {"notes": ["Without the coupling, neither edge is a threefold level that lies clear of the other bands, so no split-off energy is given.", "Spins at the valence edge: the band's two branches lie within 1 meV of each other. The edge is a valley away from the k-points at which time reversal makes them meet, so it has no linear coefficient.", "Spins at the conduction edge: the band's two branches lie within 1 meV of each other. Near Γ they have no splitting that is linear in k, or one with a coefficient under 0.05 eV Å.", "The remaining notes are on the crystal's structure and ground state.", "Its volume ends 6% smaller than in the measured structure from which it began. The calculation leaves out thermal and zero-point expansion."]}, "run_times": {"this_property": ["r²SCAN single point, 2 runs (68 atoms): 10 s (16 k-points) and 37 s (64 k-points) on 16 vCPUs (Intel Xeon).", "r²SCAN single point with band energies, 2 runs (68 atoms, 16 k-points): 37 s (bands at 24 k-points) and 64 s (bands at 60 k-points) on 16 vCPUs (Intel Xeon).", "r²SCAN+SOC single point with band energies (68 atoms, 16 k-points, with a search for the band edges over many further k-points): 4.0 min on 16 vCPUs (Intel Xeon).", "Together these used 1.7 vCPU-hours."]}}